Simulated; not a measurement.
{"material": "PtBi on 4H-SiC(000-1)", "family": "contacts to silicon carbide", "design": {"semiconductor": "4H-SiC", "face": "(000-1)", "contact": "PtBi"}, "name": "PtBi on 4H-SiC(000-1)", "semiconductor": "4H-SiC", "semiconductor_face": "(000-1)", "contact": "PtBi", "contact_structure": "relaxed from COD 9008911", "contact_space_group": "P6_3/mmc", "spin": "none, so any magnetic order is left out", "terminating_element": null, "segregated_element": null, "method": "Periodic cells of alternating semiconductor and contact, each with two interfaces and its own orientation of the contact, which takes the strain. The learned potential PET-MAD chose each cell's endings and arrangement. Our DFT code then relaxed all but the semiconductor's middle in r²SCAN (PAW, 480 eV). A barrier joins r²SCAN's Fermi level to the bulk's HSE06 band edges through the electrostatic potential in that middle, with spin–orbit coupling in the valence edge. It is the named face's, and the interface energy is the mean of that face's and the opposite one's. The interface energy is against the bulk semiconductor and the strained contact, whose strain energy is the learned potential's, at the chemical potentials given, which are in the middle of any range that is left free, and against the pure element for any added atoms. That with no reservoir has each cell at the potentials that favour it least, of those that the two crystals allow. A relaxation has settled once its forces are under 0.12 eV/Å and the next step promises under 0.03 eV, or once they are under 0.35 eV/Å and two steps have gained under 0.03 eV.", "check_against_measurements": {"summary": "This method failed its comparison with measurements on such contacts. Against 8 published barriers of cleanly laid or reacted contacts on bare 6H-SiC, it was 0.39 eV off (root mean square), and 0.18 eV too high on average. Seven more, on oxygen-covered 3C-SiC, were 0.71 eV too low. Over all 15, the difference between two contacts was 0.51 eV off, which is worse than the 0.41 eV of predicting none, and had the right sign in only 12 of 23 pairs that differ by 0.2 eV or more. Most compounds, and interface energies, are unchecked. The calculated gaps are 0.11 to 0.14 eV under the measured ones in Hara's thesis (Kyoto University). So these values are this method's, and aren't known to be a real contact's.", "properties": {}}, "notes": ["on this polar face the barrier is rough, as the potential's slope in the semiconductor's middle is followed in a straight line to the face", "every interface is clean and at 0 K; the search lets the outer 3 to 4 Å of each crystal mix, which for a reactive metal can take up most or all of the contact, as that may be only 11 Å thick", "the search is short and can miss the lowest arrangement, and the barriers have no image lowering or band bending", "the k-mesh is shifted to leave out the zone's centre, so states at a band's very edge aren't sampled; a negative barrier means that the Fermi level lies in the band, and its size is rough", "VASP supplied the band edges' small steps from the k-mesh to the true extrema, and the spin–orbit shift", "the search could add or remove outer atoms, so the element that meets the contact needn't be the one that usually ends this face"], "electron_barrier_eV": 1.28, "hole_barrier_eV": 1.86, "hse06_band_gap_eV": 3.14, "interface_energy_J_per_m2": 0.76, "interface_energy_with_no_reservoir_J_per_m2": 1.34, "values_are": "means over the cells", "cells_without_a_result": 0, "barrier_standard_error_eV": 0.19, "barrier_standard_error_is": "from the 0.27 eV by which such a contact's cells usually scatter", "chemical_potentials_against_the_elements_eV": {"Si": -0.36, "C": -0.36, "Pt": -0.28, "Bi": -0.28}, "cells": [{"contact_face": "(10-10)", "contact_strains_percent": [5.4, -4.0], "area_angstrom2": 49.2, "formula": "C54Bi12Pt18Si60", "electron_barrier_eV": 1.15, "hole_barrier_eV": 1.98, "interface_energy_J_per_m2": 0.78, "rough_electron_barrier_at_the_opposite_face_eV": 1.67, "k_mesh": [6, 4, 1], "largest_force_eV_per_angstrom": 0.095, "relaxation_settled": true, "thickest_mixed_layer_angstrom": 0.0, "contact_atoms": 30, "contact_atoms_over_3.6_angstrom_from_the_semiconductors": 17, "structure_from_the_learned_potential": {"lattice_angstrom": [[4.614, 2.664, 0.0], [-4.614, 7.991, 0.0], [1.677, 1.149, 38.014]], "species": ["Bi", "Bi", "Bi", "Bi", "Pt", "Pt", "Pt", "Pt", "Pt", "Si", "Si", "Si", "Si", "Si", "Si", "C", "C", "C", "C", "C", "C", "Si", "Si", "Si", "Si", "Si", "Si", "C", "C", "C", "C", "C", "C", "Si", "Si", "Si", "Si", "Si", "Si", "C", "C", "C", "C", "C", "C", "Si", "Si", "Si", "Si", "Si", "Si", "C", "C", "C", "C", "C", "C", "Si", "Si", "Si", "Si", "Si", "Si", "C", "C", "C", "C", "C", "C", "Si", "Si", "Si", "Si", "Si", "Si", "C", "C", "C", "C", "C", "C", "Si", "Si", "Si", "Si", "Si", "Si", "C", "C", "C", "C", "C", "C", "Si", "Si", "Si", "Si", "Si", "Si", "C", "C", "C", "C", "C", "C", "Si", "Si", "Si", "Si", "Si", "Si", "C", "C", "C", "C", "C", "C", "Si", "Si", "Si", "Si", "Si", "Si", "Pt", "Pt", "Pt", "Pt", "Pt", "Bi", "Bi", "Bi", "Bi", "Pt", "Pt", "Pt", "Pt", "Bi", "Bi", "Bi", "Bi", "Pt", "Pt", "Pt", "Pt"], "cartesian_positions_angstrom": [[1.373, 5.925, -15.254], [-1.005, 9.905, -15.222], [-2.14, 6.581, -13.842], [0.167, 2.571, -13.722], [0.132, 5.211, -12.742], [-4.446, 7.948, -12.665], [-2.103, 3.723, -12.559], [0.215, 7.91, -12.453], [-2.175, 9.37, -12.431], [-1.572, 2.727, -10.458], [1.613, 2.584, -10.446], [0.007, 5.312, -10.436], [-1.496, 8.056, -10.416], [1.483, 7.959, -10.407], [-4.581, 8.005, -10.36], [-1.559, 6.222, -9.864], [0.037, 3.514, -9.841], [3.079, 3.589, -9.826], [1.511, 6.214, -9.716], [-3.054, 8.864, -9.682], [0.006, 8.909, -9.686], [0.012, 3.539, -7.914], [-1.545, 6.222, -7.914], [3.072, 3.566, -7.898], [1.53, 6.215, -7.854], [-3.067, 8.879, -7.825], [0.002, 8.888, -7.828], [-1.528, 4.443, -7.285], [1.534, 4.434, -7.261], [-0.006, 1.778, -7.256], [-0.013, 7.101, -7.248], [3.077, 1.797, -7.237], [-3.064, 7.099, -7.231], [-1.537, 9.778, -5.346], [-0.005, 1.781, -5.356], [-0.006, 7.101, -5.353], [-3.069, 7.101, -5.343], [1.537, 4.437, -5.36], [-1.533, 4.442, -5.37], [-0.001, 8.88, -4.72], [1.536, 0.892, -4.722], [1.54, 6.217, -4.731], [-1.536, 6.21, -4.717], [3.074, 3.558, -4.717], [-0.001, 3.554, -4.724], [0.0, 8.879, -2.832], [1.538, 0.888, -2.832], [1.538, 6.215, -2.832], [-1.538, 6.215, -2.832], [3.076, 3.552, -2.832], [0.0, 3.552, -2.832], [-3.076, 5.327, -2.209], [-1.538, 7.991, -2.209], [-1.538, 2.664, -2.209], [0.0, 5.327, -2.209], [0.0, 0.0, -2.209], [1.538, 2.664, -2.209], [-3.076, 5.327, -0.315], [-1.538, 7.991, -0.315], [-1.538, 2.664, -0.315], [0.0, 5.327, -0.315], [0.0, 0.0, -0.315], [1.538, 2.664, -0.315], [0.0, 8.879, 0.315], [1.538, 0.888, 0.315], [1.538, 6.215, 0.315], [-1.538, 6.215, 0.315], [3.076, 3.552, 0.315], [0.0, 3.552, 0.315], [0.0, 8.879, 2.203], [1.538, 0.888, 2.203], [1.538, 6.215, 2.203], [-1.538, 6.215, 2.203], [3.076, 3.552, 2.203], [0.0, 3.552, 2.203], [-1.538, 9.767, 2.826], [0.0, 1.776, 2.826], [0.0, 7.103, 2.826], [-3.076, 7.103, 2.826], [1.538, 4.44, 2.826], [-1.538, 4.44, 2.826], [-1.536, 9.767, 4.716], [-0.0, 1.777, 4.72], [0.0, 7.1, 4.719], [-3.074, 7.101, 4.72], [1.536, 4.44, 4.719], [-1.539, 4.438, 4.722], [-0.0, 8.874, 5.35], [1.541, 0.888, 5.349], [1.536, 6.214, 5.36], [-1.536, 6.213, 5.359], [3.073, 3.553, 5.35], [-0.001, 3.553, 5.359], [3.069, 3.552, 7.23], [-0.001, 8.87, 7.23], [1.54, 0.887, 7.229], [-0.001, 3.553, 7.245], [-1.535, 6.211, 7.245], [1.538, 6.214, 7.247], [-0.002, -0.004, 7.831], [-1.536, 2.662, 7.875], [-3.074, 5.327, 7.875], [-1.54, 7.984, 7.875], [1.532, 2.661, 7.875], [0.004, 5.327, 7.897], [4.609, 2.658, 9.694], [-1.53, 2.66, 9.764], [-3.071, 5.331, 9.764], [-1.541, 7.98, 9.769], [1.53, 2.66, 9.769], [0.013, 5.331, 9.799], [-0.005, 8.884, 10.364], [3.08, 3.54, 10.362], [-3.091, 8.866, 10.37], [1.56, 6.224, 10.414], [0.001, 3.549, 10.431], [-1.536, 6.212, 10.431], [-0.203, 9.194, 12.206], [3.241, 3.214, 12.205], [-3.284, 8.75, 12.239], [1.924, 6.436, 12.269], [-0.228, 3.669, 12.32], [-1.546, 5.957, 12.322], [1.409, 2.62, 13.63], [-1.63, 7.9, 13.635], [0.355, 5.529, 13.64], [1.18, 8.329, 13.845], [3.192, 4.839, 13.845], [-3.987, 8.349, 15.384], [-1.587, 4.405, 15.519], [1.931, 3.746, 16.481], [-0.407, 7.792, 16.473], [1.924, 6.418, 17.982], [4.171, 2.414, 17.899], [-0.365, 5.128, 17.895], [1.878, 1.098, 17.783], [-0.413, 2.414, 19.087], [-2.73, 6.428, 19.04], [0.738, 5.753, 20.44], [2.988, 1.73, 20.394], [0.705, 8.422, 21.593], [3.016, 4.387, 21.644], [-1.6, 7.083, 21.584], [0.718, 3.07, 21.644]]}, "structure_relaxed_in_r2scan": {"lattice_angstrom": [[4.614, 2.664, 0.0], [-4.614, 7.991, 0.0], [1.675, 1.159, 38.05]], "species": ["Bi", "Bi", "Bi", "Bi", "Pt", "Pt", "Pt", "Pt", "Pt", "Si", "Si", "Si", "Si", "Si", "Si", "C", "C", "C", "C", "C", "C", "Si", "Si", "Si", "Si", "Si", "Si", "C", "C", "C", "C", "C", "C", "Si", "Si", "Si", "Si", "Si", "Si", "C", "C", "C", "C", "C", "C", "Si", "Si", "Si", "Si", "Si", "Si", "C", "C", "C", "C", "C", "C", "Si", "Si", "Si", "Si", "Si", "Si", "C", "C", "C", "C", "C", "C", "Si", "Si", "Si", "Si", "Si", "Si", "C", "C", "C", "C", "C", "C", "Si", "Si", "Si", "Si", "Si", "Si", "C", "C", "C", "C", "C", "C", "Si", "Si", "Si", "Si", "Si", "Si", "C", "C", "C", "C", "C", "C", "Si", "Si", "Si", "Si", "Si", "Si", "C", "C", "C", "C", "C", "C", "Si", "Si", "Si", "Si", "Si", "Si", "Pt", "Pt", "Pt", "Pt", "Pt", "Bi", "Bi", "Bi", "Bi", "Pt", "Pt", "Pt", "Pt", "Bi", "Bi", "Bi", "Bi", "Pt", "Pt", "Pt", "Pt"], "cartesian_positions_angstrom": [[1.358, 5.91, -15.301], [-0.996, 9.889, -15.264], [-2.139, 6.575, -13.869], [0.178, 2.565, -13.709], [0.131, 5.233, -12.786], [-4.458, 7.918, -12.71], [-2.065, 3.659, -12.574], [0.259, 7.9, -12.397], [-2.208, 9.365, -12.407], [-1.582, 2.728, -10.45], [1.611, 2.582, -10.424], [0.006, 5.317, -10.466], [-1.501, 8.057, -10.412], [1.466, 7.968, -10.38], [-4.59, 7.998, -10.384], [-1.56, 6.22, -9.866], [0.035, 3.518, -9.848], [3.081, 3.591, -9.823], [1.5, 6.213, -9.708], [-3.069, 8.853, -9.678], [-0.004, 8.918, -9.668], [0.014, 3.539, -7.921], [-1.545, 6.221, -7.917], [3.074, 3.569, -7.899], [1.527, 6.216, -7.855], [-3.07, 8.874, -7.827], [-0.002, 8.892, -7.821], [-1.527, 4.44, -7.278], [1.534, 4.436, -7.254], [-0.004, 1.78, -7.246], [-0.015, 7.104, -7.238], [3.072, 1.798, -7.228], [-3.063, 7.097, -7.219], [-1.538, 9.78, -5.345], [-0.004, 1.78, -5.354], [-0.007, 7.101, -5.351], [-3.068, 7.1, -5.34], [1.536, 4.437, -5.36], [-1.532, 4.443, -5.369], [-0.001, 8.881, -4.715], [1.538, 0.892, -4.716], [1.541, 6.217, -4.728], [-1.536, 6.211, -4.712], [3.075, 3.56, -4.713], [-0.0, 3.554, -4.721], [0.0, 8.879, -2.832], [1.538, 0.888, -2.832], [1.538, 6.215, -2.832], [-1.538, 6.215, -2.832], [3.076, 3.552, -2.832], [0.0, 3.552, -2.832], [-3.076, 5.327, -2.209], [-1.538, 7.991, -2.209], [-1.538, 2.664, -2.209], [0.0, 5.327, -2.209], [0.0, 0.0, -2.209], [1.538, 2.664, -2.209], [-3.076, 5.327, -0.315], [-1.538, 7.991, -0.315], [-1.538, 2.664, -0.315], [0.0, 5.327, -0.315], [0.0, 0.0, -0.315], [1.538, 2.664, -0.315], [0.0, 8.879, 0.315], [1.538, 0.888, 0.315], [1.538, 6.215, 0.315], [-1.538, 6.215, 0.315], [3.076, 3.552, 0.315], [0.0, 3.552, 0.315], [0.0, 8.879, 2.203], [1.538, 0.888, 2.203], [1.538, 6.215, 2.203], [-1.538, 6.215, 2.203], [3.076, 3.552, 2.203], [0.0, 3.552, 2.203], [-1.538, 9.767, 2.826], [0.0, 1.776, 2.826], [0.0, 7.103, 2.826], [-3.076, 7.103, 2.826], [1.538, 4.44, 2.826], [-1.538, 4.44, 2.826], [-1.537, 9.767, 4.717], [0.001, 1.777, 4.72], [0.001, 7.101, 4.719], [-3.074, 7.102, 4.72], [1.537, 4.44, 4.719], [-1.538, 4.439, 4.721], [0.0, 8.876, 5.348], [1.541, 0.888, 5.348], [1.538, 6.214, 5.356], [-1.535, 6.214, 5.355], [3.074, 3.552, 5.348], [0.0, 3.553, 5.355], [3.072, 3.553, 7.233], [0.001, 8.873, 7.232], [1.544, 0.89, 7.233], [0.002, 3.554, 7.245], [-1.534, 6.214, 7.245], [1.541, 6.215, 7.245], [0.002, -0.001, 7.832], [-1.534, 2.662, 7.866], [-3.073, 5.328, 7.866], [-1.536, 7.987, 7.869], [1.536, 2.665, 7.87], [0.007, 5.329, 7.883], [4.612, 2.66, 9.701], [-1.531, 2.664, 9.761], [-3.07, 5.328, 9.76], [-1.536, 7.983, 9.771], [1.534, 2.666, 9.772], [0.012, 5.332, 9.789], [-0.0, 8.887, 10.365], [3.086, 3.543, 10.364], [-3.083, 8.872, 10.364], [1.561, 6.225, 10.404], [-0.002, 3.552, 10.414], [-1.536, 6.21, 10.411], [-0.221, 9.175, 12.213], [3.23, 3.209, 12.212], [-3.223, 8.795, 12.239], [1.926, 6.436, 12.263], [-0.253, 3.687, 12.298], [-1.55, 5.929, 12.292], [1.373, 2.68, 13.6], [-1.609, 7.837, 13.598], [0.357, 5.542, 13.622], [1.19, 8.34, 13.838], [3.204, 4.845, 13.838], [-3.985, 8.353, 15.399], [-1.576, 4.412, 15.528], [1.927, 3.756, 16.537], [-0.408, 7.778, 16.517], [1.904, 6.388, 17.995], [4.149, 2.392, 17.9], [-0.415, 5.115, 17.925], [1.848, 1.081, 17.838], [-0.406, 2.421, 19.1], [-2.739, 6.416, 19.06], [0.703, 5.739, 20.442], [3.005, 1.74, 20.41], [0.704, 8.4, 21.583], [3.027, 4.394, 21.596], [-1.613, 7.102, 21.594], [0.734, 3.079, 21.657]]}}, {"contact_face": "(10-10)", "contact_strains_percent": [-4.0, -6.3], "area_angstrom2": 65.5, "formula": "C64Bi18Pt24Si72", "electron_barrier_eV": 1.41, "hole_barrier_eV": 1.73, "interface_energy_J_per_m2": 0.73, "rough_electron_barrier_at_the_opposite_face_eV": 1.78, "k_mesh": [6, 2, 1], "largest_force_eV_per_angstrom": 0.032, "relaxation_settled": true, "thickest_mixed_layer_angstrom": 0.1, "contact_atoms": 42, "contact_atoms_over_3.6_angstrom_from_the_semiconductors": 26, "structure_from_the_learned_potential": {"lattice_angstrom": [[4.614, 2.664, 0.0], [-6.152, 10.655, 0.0], [-0.893, 1.267, 36.275]], "species": ["Bi", "Bi", "Bi", "Bi", "Bi", "Bi", "Pt", "Pt", "Pt", "Pt", "Pt", "Pt", "Si", "Si", "Si", "Si", "Si", "Si", "Si", "Si", "Si", "C", "C", "C", "C", "C", "C", "C", "C", "Si", "Si", "Si", "Si", "Si", "Si", "Si", "Si", "C", "C", "C", "C", "C", "C", "C", "C", "Si", "Si", "Si", "Si", "Si", "Si", "Si", "Si", "C", "C", "C", "C", "C", "C", "C", "C", "Si", "Si", "Si", "Si", "Si", "Si", "Si", "Si", "C", "C", "C", "C", "C", "C", "C", "C", "Si", "Si", "Si", "Si", "Si", "Si", "Si", "Si", "C", "C", "C", "C", "C", "C", "C", "C", "Si", "Si", "Si", "Si", "Si", "Si", "Si", "Si", "C", "C", "C", "C", "C", "C", "C", "C", "Si", "Si", "Si", "Si", "Si", "Si", "Si", "Si", "C", "C", "C", "C", "C", "C", "C", "C", "Si", "Si", "Si", "Si", "Si", "Si", "Si", "Si", "C", "C", "C", "C", "C", "C", "C", "C", "Si", "Si", "Si", "Si", "Si", "Si", "Si", "Pt", "Pt", "Pt", "Pt", "Pt", "Pt", "Bi", "Bi", "Bi", "Bi", "Bi", "Bi", "Pt", "Pt", "Pt", "Pt", "Pt", "Pt", "Bi", "Bi", "Bi", "Bi", "Bi", "Bi", "Pt", "Pt", "Pt", "Pt", "Pt", "Pt"], "cartesian_positions_angstrom": [[-4.639, 10.914, -15.456], [-0.557, 3.843, -15.455], [-2.589, 7.385, -15.344], [2.726, 3.343, -14.375], [-1.201, 10.491, -14.016], [0.79, 7.029, -14.0], [-1.586, 7.973, -12.739], [-1.499, 2.997, -12.776], [-5.839, 10.508, -12.77], [-3.381, 11.546, -12.714], [0.626, 4.613, -12.712], [-3.834, 6.67, -12.414], [0.72, 2.184, -12.444], [-3.097, 10.706, -10.469], [0.032, 5.287, -10.47], [-1.511, 8.009, -10.414], [-3.111, 5.429, -10.429], [-4.547, 7.914, -10.428], [-1.541, 2.704, -10.434], [-6.121, 10.636, -10.43], [1.497, 2.643, -10.286], [1.524, 6.269, -9.83], [-1.511, 6.21, -9.817], [-1.502, 11.507, -9.828], [-3.069, 8.908, -9.816], [3.077, 3.555, -9.818], [-0.022, 3.564, -9.689], [-4.616, 11.521, -9.689], [-0.014, 8.874, -9.654], [-1.53, 6.214, -7.9], [-3.075, 8.89, -7.9], [1.53, 6.233, -7.907], [-1.528, 11.53, -7.905], [3.083, 3.558, -7.895], [-0.01, 3.56, -7.839], [-4.613, 11.533, -7.838], [-0.003, 8.88, -7.815], [-3.063, 7.112, -7.26], [-3.063, 12.434, -7.264], [1.545, 4.453, -7.265], [-0.003, 7.095, -7.242], [-1.554, 4.45, -7.25], [-4.614, 9.752, -7.248], [-1.549, 9.772, -7.242], [-0.004, 1.776, -7.236], [-3.07, 12.435, -5.361], [-0.003, 1.777, -5.349], [-1.544, 9.772, -5.35], [-4.614, 9.761, -5.355], [-0.001, 7.098, -5.351], [-3.069, 7.11, -5.357], [1.542, 4.446, -5.361], [-1.545, 4.445, -5.356], [-1.539, 11.545, -4.717], [1.541, 0.888, -4.725], [0.001, 8.881, -4.726], [-3.077, 8.88, -4.717], [1.538, 6.216, -4.717], [-1.539, 6.217, -4.717], [3.074, 3.553, -4.72], [-0.001, 3.557, -4.725], [-1.538, 11.543, -2.832], [1.538, 0.888, -2.832], [0.0, 8.879, -2.832], [-3.076, 8.879, -2.832], [1.538, 6.215, -2.832], [-1.538, 6.215, -2.832], [3.076, 3.552, -2.832], [0.0, 3.552, -2.832], [0.0, 10.655, -2.209], [-3.076, 10.655, -2.209], [-3.076, 5.327, -2.209], [-1.538, 7.991, -2.209], [-1.538, 2.664, -2.209], [0.0, 5.327, -2.209], [0.0, 0.0, -2.209], [1.538, 2.664, -2.209], [0.0, 10.655, -0.315], [-3.076, 10.655, -0.315], [-3.076, 5.327, -0.315], [-1.538, 7.991, -0.315], [-1.538, 2.664, -0.315], [0.0, 5.327, -0.315], [0.0, 0.0, -0.315], [1.538, 2.664, -0.315], [-1.538, 11.543, 0.315], [1.538, 0.888, 0.315], [0.0, 8.879, 0.315], [-3.076, 8.879, 0.315], [1.538, 6.215, 0.315], [-1.538, 6.215, 0.315], [3.076, 3.552, 0.315], [0.0, 3.552, 0.315], [-1.538, 11.543, 2.203], [1.538, 0.888, 2.203], [0.0, 8.879, 2.203], [-3.076, 8.879, 2.203], [1.538, 6.215, 2.203], [-1.538, 6.215, 2.203], [3.076, 3.552, 2.203], [0.0, 3.552, 2.203], [-3.076, 12.431, 2.826], [0.0, 1.776, 2.826], [-1.538, 9.767, 2.826], [-4.614, 9.767, 2.826], [0.0, 7.103, 2.826], [-3.076, 7.103, 2.826], [1.538, 4.44, 2.826], [-1.538, 4.44, 2.826], [-3.072, 12.424, 4.723], [0.004, 1.771, 4.709], [-1.536, 9.767, 4.741], [-4.615, 9.762, 4.73], [-0.003, 7.108, 4.723], [-3.08, 7.104, 4.73], [1.54, 4.441, 4.696], [-1.539, 4.444, 4.71], [-1.536, 11.542, 5.391], [1.543, 0.88, 5.361], [0.002, 8.88, 5.391], [-3.08, 8.876, 5.378], [1.536, 6.212, 5.326], [-1.541, 6.222, 5.362], [3.073, 3.55, 5.324], [0.006, 3.554, 5.307], [-0.015, 3.539, 7.173], [3.058, 3.566, 7.202], [1.544, 6.189, 7.203], [1.534, 0.883, 7.253], [-1.543, 6.21, 7.254], [-3.082, 8.874, 7.275], [-1.541, 11.554, 7.3], [0.01, 8.867, 7.3], [-1.534, 2.663, 7.775], [1.53, 2.673, 7.818], [0.006, 5.31, 7.818], [4.578, 2.699, 7.866], [1.552, 7.939, 7.867], [-3.076, 10.648, 7.913], [-1.544, 7.992, 7.914], [-4.614, 7.988, 7.957], [-0.199, 5.121, 9.661], [1.266, 2.59, 9.663], [-0.252, 0.497, 9.684], [-2.776, 4.859, 9.69], [-1.624, 8.252, 9.8], [-2.889, 10.451, 9.8], [-0.06, 10.622, 9.884], [-1.18, 2.869, 9.901], [-0.033, 7.021, 11.032], [2.998, 1.793, 11.035], [-4.862, 10.037, 11.086], [-2.971, 6.753, 11.087], [1.242, 4.269, 11.29], [0.595, 1.696, 12.824], [-1.313, 4.999, 12.829], [-3.356, 8.721, 13.038], [-0.047, 8.23, 13.83], [-2.127, 11.836, 13.838], [1.976, 4.7, 14.015], [-4.592, 8.008, 15.403], [-0.472, 0.835, 15.432], [-2.598, 4.518, 15.434], [-2.243, 9.375, 15.51], [1.822, 2.212, 15.361], [-0.257, 5.817, 15.361], [-2.411, 6.923, 16.831], [-4.45, 10.443, 16.829], [-0.395, 3.334, 16.76], [-1.149, 9.997, 18.08], [2.952, 2.841, 18.025], [0.858, 6.479, 18.028], [-5.542, 9.798, 19.373], [-1.564, 2.654, 19.322], [-3.514, 6.299, 19.374], [-3.222, 11.141, 19.665], [0.721, 3.98, 19.348], [-1.191, 7.637, 19.678]]}, "structure_relaxed_in_r2scan": {"lattice_angstrom": [[4.614, 2.664, 0.0], [-6.152, 10.655, 0.0], [-0.848, 1.291, 36.322]], "species": ["Bi", "Bi", "Bi", "Bi", "Bi", "Bi", "Pt", "Pt", "Pt", "Pt", "Pt", "Pt", "Si", "Si", "Si", "Si", "Si", "Si", "Si", "Si", "Si", "C", "C", "C", "C", "C", "C", "C", "C", "Si", "Si", "Si", "Si", "Si", "Si", "Si", "Si", "C", "C", "C", "C", "C", "C", "C", "C", "Si", "Si", "Si", "Si", "Si", "Si", "Si", "Si", "C", "C", "C", "C", "C", "C", "C", "C", "Si", "Si", "Si", "Si", "Si", "Si", "Si", "Si", "C", "C", "C", "C", "C", "C", "C", "C", "Si", "Si", "Si", "Si", "Si", "Si", "Si", "Si", "C", "C", "C", "C", "C", "C", "C", "C", "Si", "Si", "Si", "Si", "Si", "Si", "Si", "Si", "C", "C", "C", "C", "C", "C", "C", "C", "Si", "Si", "Si", "Si", "Si", "Si", "Si", "Si", "C", "C", "C", "C", "C", "C", "C", "C", "Si", "Si", "Si", "Si", "Si", "Si", "Si", "Si", "C", "C", "C", "C", "C", "C", "C", "C", "Si", "Si", "Si", "Si", "Si", "Si", "Si", "Pt", "Pt", "Pt", "Pt", "Pt", "Pt", "Bi", "Bi", "Bi", "Bi", "Bi", "Bi", "Pt", "Pt", "Pt", "Pt", "Pt", "Pt", "Bi", "Bi", "Bi", "Bi", "Bi", "Bi", "Pt", "Pt", "Pt", "Pt", "Pt", "Pt"], "cartesian_positions_angstrom": [[-4.667, 10.894, -15.477], [-0.589, 3.831, -15.476], [-2.623, 7.366, -15.306], [2.702, 3.335, -14.393], [-1.2, 10.489, -14.027], [0.792, 7.034, -14.022], [-1.57, 7.976, -12.749], [-1.497, 2.98, -12.783], [-5.858, 10.53, -12.782], [-3.366, 11.493, -12.687], [0.584, 4.655, -12.686], [-3.819, 6.675, -12.375], [0.745, 2.204, -12.501], [-3.1, 10.697, -10.452], [0.024, 5.285, -10.452], [-1.523, 8.001, -10.412], [-3.115, 5.426, -10.396], [-4.548, 7.909, -10.396], [-1.548, 2.701, -10.437], [-6.124, 10.628, -10.437], [1.499, 2.642, -10.31], [1.521, 6.265, -9.828], [-1.513, 6.208, -9.807], [-1.504, 11.504, -9.828], [-3.07, 8.905, -9.806], [3.076, 3.552, -9.831], [-0.023, 3.551, -9.696], [-4.625, 11.524, -9.696], [-0.03, 8.862, -9.644], [-1.526, 6.21, -7.889], [-3.074, 8.892, -7.889], [1.532, 6.236, -7.899], [-1.523, 11.528, -7.899], [3.082, 3.555, -7.904], [-0.01, 3.556, -7.845], [-4.615, 11.532, -7.845], [-0.008, 8.874, -7.809], [-3.064, 7.11, -7.256], [-3.063, 12.431, -7.266], [1.544, 4.451, -7.266], [-0.0, 7.093, -7.23], [-1.548, 4.446, -7.241], [-4.614, 9.755, -7.241], [-1.547, 9.772, -7.23], [-0.004, 1.774, -7.237], [-3.069, 12.433, -5.362], [-0.002, 1.775, -5.351], [-1.543, 9.772, -5.344], [-4.613, 9.761, -5.351], [0.002, 7.096, -5.344], [-3.067, 7.108, -5.356], [1.543, 4.445, -5.362], [-1.543, 4.444, -5.351], [-1.538, 11.545, -4.715], [1.541, 0.888, -4.725], [0.003, 8.881, -4.724], [-3.075, 8.878, -4.715], [1.54, 6.214, -4.715], [-1.538, 6.217, -4.715], [3.075, 3.551, -4.721], [0.002, 3.555, -4.725], [-1.538, 11.543, -2.832], [1.538, 0.888, -2.832], [0.0, 8.879, -2.832], [-3.076, 8.879, -2.832], [1.538, 6.215, -2.832], [-1.538, 6.215, -2.832], [3.076, 3.552, -2.832], [0.0, 3.552, -2.832], [0.0, 10.655, -2.209], [-3.076, 10.655, -2.209], [-3.076, 5.327, -2.209], [-1.538, 7.991, -2.209], [-1.538, 2.664, -2.209], [0.0, 5.327, -2.209], [0.0, 0.0, -2.209], [1.538, 2.664, -2.209], [0.0, 10.655, -0.315], [-3.076, 10.655, -0.315], [-3.076, 5.327, -0.315], [-1.538, 7.991, -0.315], [-1.538, 2.664, -0.315], [0.0, 5.327, -0.315], [0.0, 0.0, -0.315], [1.538, 2.664, -0.315], [-1.538, 11.543, 0.315], [1.538, 0.888, 0.315], [0.0, 8.879, 0.315], [-3.076, 8.879, 0.315], [1.538, 6.215, 0.315], [-1.538, 6.215, 0.315], [3.076, 3.552, 0.315], [0.0, 3.552, 0.315], [-1.538, 11.543, 2.203], [1.538, 0.888, 2.203], [0.0, 8.879, 2.203], [-3.076, 8.879, 2.203], [1.538, 6.215, 2.203], [-1.538, 6.215, 2.203], [3.076, 3.552, 2.203], [0.0, 3.552, 2.203], [-3.076, 12.431, 2.826], [0.0, 1.776, 2.826], [-1.538, 9.767, 2.826], [-4.614, 9.767, 2.826], [0.0, 7.103, 2.826], [-3.076, 7.103, 2.826], [1.538, 4.44, 2.826], [-1.538, 4.44, 2.826], [-3.074, 12.424, 4.723], [0.001, 1.772, 4.71], [-1.536, 9.768, 4.74], [-4.618, 9.764, 4.728], [-0.005, 7.108, 4.723], [-3.081, 7.101, 4.728], [1.538, 4.44, 4.696], [-1.542, 4.443, 4.71], [-1.537, 11.544, 5.39], [1.539, 0.882, 5.361], [0.001, 8.879, 5.39], [-3.082, 8.875, 5.364], [1.533, 6.211, 5.323], [-1.542, 6.22, 5.361], [3.07, 3.55, 5.323], [0.002, 3.553, 5.306], [-0.014, 3.543, 7.172], [3.058, 3.565, 7.2], [1.54, 6.194, 7.2], [1.532, 0.889, 7.254], [-1.541, 6.21, 7.254], [-3.082, 8.876, 7.252], [-1.544, 11.558, 7.303], [0.01, 8.867, 7.303], [-1.535, 2.665, 7.761], [1.525, 2.68, 7.82], [0.007, 5.308, 7.82], [4.579, 2.704, 7.87], [1.555, 7.941, 7.87], [-3.081, 10.644, 7.901], [-1.55, 7.992, 7.901], [-4.612, 7.992, 7.944], [-0.174, 5.107, 9.666], [1.26, 2.624, 9.667], [-0.261, 0.493, 9.692], [-2.78, 4.856, 9.692], [-1.682, 8.242, 9.781], [-2.93, 10.405, 9.781], [0.051, 10.684, 9.87], [-1.21, 2.853, 9.861], [-0.062, 7.044, 10.986], [2.994, 1.752, 10.987], [-4.883, 10.042, 11.104], [-2.972, 6.733, 11.105], [1.2, 4.245, 11.339], [0.649, 1.701, 12.869], [-1.281, 5.041, 12.87], [-3.382, 8.704, 13.061], [-0.01, 8.222, 13.867], [-2.117, 11.87, 13.868], [1.988, 4.705, 14.05], [-4.575, 8.018, 15.442], [-0.455, 0.858, 15.5], [-2.566, 4.514, 15.502], [-2.221, 9.38, 15.49], [1.841, 2.222, 15.428], [-0.236, 5.82, 15.426], [-2.412, 6.938, 16.851], [-4.432, 10.432, 16.85], [-0.387, 3.335, 16.809], [-1.163, 9.989, 18.09], [2.971, 2.834, 18.057], [0.859, 6.494, 18.058], [-5.515, 9.798, 19.366], [-1.552, 2.661, 19.338], [-3.503, 6.318, 19.368], [-3.199, 11.14, 19.724], [0.739, 3.986, 19.38], [-1.183, 7.652, 19.727]]}}], "notes_on_the_results": {"notes": ["the search could add or remove atoms at the chemical potentials given, as if from a reservoir, and the interface energy includes what that gained; had the two crystals been their only source, with pure elements left over, the same cells would give 1.34 J/m², or less if those elements reacted in turn"]}, "run_times": ["structure search with the learned potential PET-MAD, 3 runs (144 to 203 atoms): 619 to 1,147 s each on 16 vCPUs (AMD EPYC).", "r²SCAN relaxation in our DFT code, 2 runs (144 to 178 atoms): 204 to 262 s each on 16 vCPUs (AMD EPYC, Intel Xeon).", "r²SCAN single point in our DFT code (144 atoms): 407 s on 16 vCPUs (AMD EPYC).", "r²SCAN single point in our DFT code (178 atoms): 115 s on 16 vCPUs (Intel Xeon)."]}